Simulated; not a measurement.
{"formula": "Ca2PtAuAl4", "space_group": "Amm2", "property": "plasma frequency and Fermi velocity", "method": {"name": "r²SCAN", "program": "The DFT code and BoltzTraP2 26.3.1", "known_error": "In our tests on 28 metals, its plasma frequencies missed the measured ones by 13% in the median and were mostly too high, most of all in the magnets Fe and FeSn, at 1.7 and 2.6 times the measured."}, "notes": ["BoltzTraP2 interpolated the bands from 1540 irreducible k-points. The sums over the Fermi surface are at 300 K, without spin–orbit coupling. The plasma frequency is Drude's, unscreened. All electrons are taken to have one mean free path λ, which isn't calculated. Correlations that make electrons heavier are left out."], "values": {"plasma_frequency_eV": 4.73, "rms_fermi_velocity_1e5_m_per_s": 6.85, "resistivity_times_mean_free_path_1e-16_ohm_m2": 16.0, "lowest_plasma_frequency_eV": 4.06, "highest_plasma_frequency_eV": 5.34, "resistivity_times_mean_free_path_along_best_axis_1e-16_ohm_m2": 13.6, "resistivity_times_mean_free_path_along_worst_axis_1e-16_ohm_m2": 18.4}, "structure": {"cell": {"a": 7.212, "b": 4.236, "c": 10.527}, "sites": [["Ca", "2a", 0, 0, 0], ["Ca", "2b", 0.5, 0, 0.1222], ["Pt", "2a", 0, 0, 0.2765], ["Au", "2b", 0.5, 0, 0.8428], ["Al", "4c", 0.1887, 0, 0.7173], ["Al", "4c", 0.3003, 0, 0.4034]], "relaxed_in": "r²SCAN", "starting_structure": "a calculated one from the Open Quantum Materials Database"}, "ground_state": {"method": "r²SCAN", "program": "dft", "energy_above_hull_meV_per_atom": 26, "magnetic_order": "none"}, "notes_on_the_results": {"notes": ["The plasma frequency is 5.34 eV along b, 4.70 along a and 4.06 along c, with a root mean square of 4.73. On their own k-mesh, these sums have 0.37 states per eV and atom at the Fermi level.", "The resistivity times λ is 13.6 × 10⁻¹⁶ Ω m² along b, 16.7 along a and 18.4 along c, with a harmonic mean of 16.0."]}, "run_times": {"this_property": ["r²SCAN single point with band energies (8 atoms, 300 k-points, bands at 102 k-points): 28 s on 4 vCPUs (AMD EPYC).", "r²SCAN single point with band energies, 6 runs (8 atoms, 300 k-points): from 8 s (bands at 228 k-points) to 34 s (bands at 1,540 k-points) on 16 vCPUs (AMD EPYC), summing to 1.8 min.", "BoltzTraP2, band interpolation and Boltzmann transport, 4 runs (8 atoms): from 8 s (4 bands, 102 irreducible k-points) to 20 s (5 bands, 1,540 irreducible k-points) on 4 vCPUs (AMD EPYC), summing to 49 s.", "Together these used 33 vCPU-minutes."]}}